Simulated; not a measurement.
{"formula": "BaLa2Cu6", "space_group": "P6/mmm", "property": "electric field gradients and quadrupole couplings", "method": {"name": "r²SCAN", "program": "dft", "known_error": "In our tests on 74 crystals, 83 quadrupole couplings of various elements lay typically 10% from the measured ones, and within 25% four times in five, though small ones can be far off."}, "notes": ["The gradients are for atoms at rest. Vzz is the tensor's principal value of largest size. A coupling is the size of eQVzz/h, for the isotope's tabulated quadrupole moment Q (Stone, IAEA, INDC(NDS)-0833, 2021)."], "caution": "Some of these results are doubtful; see the notes after them.", "structure": {"cell": {"a": 7.505, "c": 4.012}, "sites": [["Ba", "1a", 0, 0, 0], ["La", "2c", "1/3", "2/3", 0], ["Cu", "6k", 0.339, 0, 0.5]], "relaxed_in": "r²SCAN", "starting_structure": "a guess, made by putting other elements into a known structure and scaling its cell"}, "values": {"sites": {"Ba": {"Vzz_1e21_V_per_m2": 4.42, "asymmetry": 0.0, "isotope": "137Ba", "quadrupole_coupling_size_MHz": 25.2, "highest_NQR_line_MHz": 12.6}, "La": {"Vzz_1e21_V_per_m2": -4.5, "asymmetry": 0.0, "isotope": "139La", "quadrupole_coupling_size_MHz": 22.4, "highest_NQR_line_MHz": 4.8}, "Cu": {"Vzz_1e21_V_per_m2": 5.38, "asymmetry": 0.44, "Vzz_axis": "along c", "isotope": "63Cu", "quadrupole_coupling_size_MHz": 28.6, "highest_NQR_line_MHz": 14.8}}}, "ground_state": {"method": "r²SCAN", "program": "dft", "energy_above_hull_meV_per_atom": 54, "magnetic_order": "none"}, "notes_on_the_results": {"notes": ["By Löwdin's projections, Cu's d orbitals hold 9.76 electrons, and dxy + dx²−y² − (dxz + dyz)/2 − dz² is 0.00, with z along the axis of Vzz. These counts move charge from anions to cations, so they compare only between sites with like neighbours, and to about 0.03 electron. A positive imbalance makes Vzz more positive, but uneven p orbitals, which aren't counted, often outweigh it.", "At Ba and La, a coarser mesh of k-points may change the gradient by up to a quarter, or by 0.04 × 10²¹ V/m² where it is small."]}, "run_times": {"this_property": ["r²SCAN single point with electric field gradients (9 atoms, 2,420 k-points): 14 s on 16 vCPUs (AMD EPYC).", "r²SCAN single point with electric field gradients (9 atoms, 1,296 k-points): 40 s on 4 vCPUs (Intel Xeon).", "r²SCAN single point (9 atoms, 637 k-points): 34 s on 4 vCPUs (Intel Xeon).", "Together these used 8.7 vCPU-minutes."]}}